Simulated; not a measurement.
{"title": "On SnF₄(001), one Sn atom takes 2 SCH₃ in exchange for the surface's halide", "sort": "ligand exchange", "process": "A model of a step in thermal atomic layer etching. Materials and reagents are varied systematically, so this pair needn't be a known or workable etch.", "surface": "SnF₄(001). The reacting atom is one of the top Sn atoms, chosen for its low coordination. It starts with 6 F as neighbours, of which 2 F are terminal.", "notation": "Each energy is that of its equation's right side less the left, so it's negative where energy is released. What isn't in square brackets is a gas.", "series": [{"series": "On fluorides and fluorinated surfaces, a metal atom takes 2 SCH₃ in exchange for the surface's halide", "what_changes": "the surface", "here": "SnF₄(001)"}, {"series": "On SnF₄(001), one Sn atom takes 2 of an anionic ligand in exchange for the surface's halide", "what_changes": "the ligand", "here": "SCH₃"}, {"series": "On SnF₄(001), one Sn atom takes one SCH₃ after another", "what_changes": "their number", "here": 2}], "method": {"slab": "The slab was cut from the crystal, at r²SCAN+rVV10's lattice, as a stoichiometric and nonpolar one whose ending the learned potential PET-MAD chose. Both its sides were relaxed in r²SCAN+rVV10 before its lowest atoms were held. For this record DFT relaxed all but the 40 held atoms of the slab's 150 (Sn₃₀F₁₂₀), in a periodic cell of 12.84 by 12.84 Å at 90° (1.65 nm²) that is 30 Å high.", "dft": "Plane-wave PAW DFT in our DFT code, with a cutoff of 570 eV (around which the plane waves fade out), the Γ point alone, Gaussian smearing of 0.02 eV and a dipole correction. Each gas is one molecule in a box, at the same cutoff. Structures were converged on r²SCAN+rVV10's own forces, to 0.03 eV/Å unless a doubt says otherwise, by our optimiser, in which a learned potential only chooses the next point. Each energy is then a single point with a search for lower electronic states, magnetic ones included. The values in HSE06-D3(BJ), rev-vdW-DF2, RPBE and ωB97M-V are such single points on r²SCAN+rVV10's structures, and not those methods' own minima or saddles. RPBE has no dispersion term, so can put a state that dispersion binds, as it does a large adsorbed molecule, far too high.", "search": "Each changed surface was searched with the potential PET-MAD-S 1.6, learned from r²SCAN without spin, with D3(BJ) added, in 240 to 480 relaxations from random starts, short hot dynamics, ligands placed anew and hops of anions. Only forms in which every ligand is whole and bonded to the reacting atom, and no other metal atom has moved by over 1.6 Å, were counted. Those counts include a deeper search, from new starts and with more moves of anions, for the surface with 2 SCH₃ on its Sn atom and 2 F fewer and the surface without its Sn atom and 4 F. The vacancy was also searched without the limit on moves, which gained 0.1 eV at most. Molecules' shapes and spins were searched with the learned potential OrbMol-v2. DFT relaxed the lowest one or few of each, and its own lowest is given. A lower form may exist.", "crystal": "The bulk crystal is SnF₄ in the space group I4/mmm, relaxed in r²SCAN+rVV10, with a 6×6×7 mesh of k-points."}, "known_errors": ["This sort missed our check against the temperatures at which chlorosilanes and TiCl₄ begin to etch fluoride powders, which tests only an order. Over 17 cases, the energy of an atom's whole removal from one flat face in r²SCAN+rVV10 put 28 of 38 like pairs (74%) in the measured order, where the mark was 75% and chance gives 50%. Those cases rest on seven slabs, and no other ligand or sort of surface was tested.", "A search with twice the effort and another seed led DFT to a form of one of the changed surfaces over 0.1 eV lower in 11 of 46 repeated cases (by up to 1.33 eV). Those repeats were made without any deeper search. On halides, slabs with 1.5 to 2.1 times the atoms changed 12 cases' energies by 0.076 eV on average (2.1% of their mean size), and by at most 0.22. VASP, on the same structures and where it found the same total moments, changed 26 cases' energies by 0.035 eV on average (1.3% of their mean size), and by at most 0.18. A finer k-mesh changed 24 cases' energies by 0.007 eV on average (0.2% of their mean size), and by at most 0.08.", "With two or more ligands on the atom, one search alone can miss a far lower form. ", "Molecules and crystals passed our check of the changes between like cases, against measured or tabulated enthalpies, which include the vibrations that these energies lack. r²SCAN+rVV10's mean errors, with their shares of the enthalpies' mean size, were 0.17 eV (5%) for 19 sublimations of halides, 0.10 eV (9%) for 13 gaseous dimers and adducts, 0.31 eV (33%) for 9 gas reactions that each exchange two to four F for Cl (half of it from InF₃ alone) and 0.33 eV (35%) for 4 reactions that form gaseous acetylacetonates. In the first two groups its values mostly lie above the enthalpies. On r²SCAN+rVV10's structures the four shares were 4, 8, 50 and 52% in HSE06-D3(BJ); 11, 10, 39 and 46% in rev-vdW-DF2; 43, 42, 41 and 53% in RPBE; 4, 5, 35 and 24% in ωB97M-V.", "Energies are electronic ones, extrapolated to no smearing, with no zero-point, thermal or entropy terms and no spin–orbit coupling. They hold for this slab and coverage, and the slab's size wasn't varied for this case.", "These are differences between minima. No barrier was calculated, nor any decomposition of the ligands, and each gas is the one written molecule, though some would condense or form larger ones."], "values": [{"quantity": "energy to take up the last ligand from its acid", "definition": "[the surface with 1 SCH₃ on its Sn atom and 1 F fewer] + CH₃SH → [the surface with 2 SCH₃ on its Sn atom and 2 F fewer] + HF", "eV": {"r²SCAN+rVV10": 0.28, "HSE06-D3(BJ)": 0.12, "rev-vdW-DF2": 0.15, "RPBE": 0.65, "ωB97M-V": 0.33}, "agreement": "The 4 methods with dispersion agree on the sign, and span 0.21 eV, or 75% of r²SCAN+rVV10's value. RPBE, without dispersion, has the same sign as r²SCAN+rVV10."}, {"quantity": "energy for the atom to leave with its ligands", "definition": "[the surface with 2 SCH₃ on its Sn atom and 2 F fewer] → [the surface without its Sn atom and 4 F] + SnF₂(SCH₃)₂", "eV": {"r²SCAN+rVV10": 4.19, "HSE06-D3(BJ)": 3.81, "rev-vdW-DF2": 3.05, "RPBE": 0.55, "ωB97M-V": 3.92}, "agreement": "The 4 methods with dispersion agree on the sign, and span 1.14 eV, or 27% of r²SCAN+rVV10's value. RPBE, without dispersion, has the same sign as r²SCAN+rVV10."}, {"quantity": "energy for the atom to leave as its plain halide", "definition": "[the starting surface] → [the surface without its Sn atom and 4 F] + SnF₄", "eV": {"r²SCAN+rVV10": 4.56, "HSE06-D3(BJ)": 4.04, "rev-vdW-DF2": 3.28, "RPBE": 1.47, "ωB97M-V": 4.3}, "agreement": "The 4 methods with dispersion agree on the sign, and span 1.28 eV, or 28% of r²SCAN+rVV10's value. RPBE, without dispersion, has the same sign as r²SCAN+rVV10."}, {"quantity": "energy of the whole removal from this site", "definition": "[the starting surface] + 2 CH₃SH → [the surface without its Sn atom and 4 F] + SnF₂(SCH₃)₂ + 2 HF", "eV": {"r²SCAN+rVV10": 4.03, "HSE06-D3(BJ)": 3.3, "rev-vdW-DF2": 2.66, "RPBE": 1.02, "ωB97M-V": 3.74}, "agreement": "The 4 methods with dispersion agree on the sign, and span 1.37 eV, or 34% of r²SCAN+rVV10's value. RPBE, without dispersion, has the same sign as r²SCAN+rVV10."}, {"quantity": "energy of the whole removal from the bulk crystal", "definition": "[one Sn atom's share of the bulk crystal] + 2 CH₃SH → SnF₂(SCH₃)₂ + 2 HF", "eV": {"r²SCAN+rVV10": 1.6, "HSE06-D3(BJ)": 1.0, "rev-vdW-DF2": 0.85, "RPBE": -0.16, "ωB97M-V": 1.41}, "agreement": "The 4 methods with dispersion agree on the sign, and span 0.75 eV, or 47% of r²SCAN+rVV10's value. RPBE, without dispersion, has the opposite sign to r²SCAN+rVV10."}], "notes": ["In the search for the surface with 2 SCH₃ on its Sn atom and 2 F fewer, the learned potential met a form 0.69 eV below its own lowest, in which a ligand broke up or bonded to another atom than a metal's, and which DFT didn't calculate. That form was passed over, so the state may be metastable."], "states": {"about": "All of these are r²SCAN+rVV10's, unless a key names another method. An atom's number is its place in the cell, and a bonded neighbour is any atom within about 1.3 times the sum of the covalent radii. A slab's gap and edges are those of the whole thin slab at its k-points, surface states and underside included, so they aren't the material's own. Where a molecule has no bound empty level, its LUMO is a state of its box. The dipole is the whole cell's, and is positive where its positive end is on top. Numbers differ from state to state. Positions are those of the reacting atom, its ligands and their bonded neighbours, or of the atoms around a vacancy, with the vacuum along +z.", "each": [{"state": "the starting surface", "formula": "Sn₃₀F₁₂₀", "bonded_neighbours_Å": {"Sn13": "F79 1.87, F80 1.89, F78 2.03, F83 2.03, F117 2.03, F92 2.03"}, "bonds_that_tie_it_to_the_surface_Å": {"Sn13": [2.03, 2.03, 2.03, 2.03]}, "bader_charges_e": {"Sn13": 2.87}, "gap_eV": {"r²SCAN+rVV10": 4.47, "HSE06-D3(BJ)": 5.94}, "band_edges_from_the_vacuum_eV": {"r²SCAN+rVV10": {"highest_filled": -11.32, "lowest_empty": -6.85}, "HSE06-D3(BJ)": {"highest_filled": -12.55, "lowest_empty": -6.61}}, "dipole_e_Å": 0.0, "positions_Å": "Sn13 6.42 0.00 15.54; F78 7.06 1.93 15.56; F79 6.42 0.00 17.41; F80 6.42 0.00 13.65; F83 8.35 -0.64 15.56; F92 5.78 -1.93 15.56; F117 4.49 0.64 15.56"}, {"state": "the surface with 1 SCH₃ on its Sn atom and 1 F fewer", "formula": "Sn₃₀CH₃SF₁₁₉", "other_starts_relaxed_by_dft_lie_higher_by_eV": [0.0], "bonded_neighbours_Å": {"Sn13": "F79 1.90, F116 2.08, F78 2.08, F91 2.09, F82 2.09, S150 2.34"}, "bonds_that_tie_it_to_the_surface_Å": {"Sn13": [2.08, 2.08, 2.09, 2.09]}, "ligands'_bonds_to_metal_atoms_Å": ["SCH₃: S150–Sn13 2.34"], "rise_from_its_starting_place_Å": 0.18, "bader_charges_e": {"Sn13": 2.48, "S150": -0.31, "sum over the ligands": -0.16}, "gap_eV": {"r²SCAN+rVV10": 1.31, "HSE06-D3(BJ)": 2.19}, "dipole_e_Å": 0.55}, {"state": "the surface with 2 SCH₃ on its Sn atom and 2 F fewer", "formula": "Sn₃₀C₂H₆S₂F₁₁₈", "other_starts_relaxed_by_dft_lie_higher_by_eV": [0.0, 0.0], "bonded_neighbours_Å": {"Sn13": "F78 1.90, F90 2.09, F115 2.10, F81 2.10, S149 2.38, S154 2.54"}, "bonds_that_tie_it_to_the_surface_Å": {"Sn13": [2.09, 2.1, 2.1]}, "ligands'_bonds_to_metal_atoms_Å": ["SCH₃: S149–Sn13 2.38", "SCH₃: S154–Sn10 2.45, S154–Sn13 2.54"], "rise_from_its_starting_place_Å": 0.42, "bader_charges_e": {"Sn13": 2.34, "S149": -0.34, "S154": -0.45, "sum over the ligands": -0.46}, "gap_eV": {"r²SCAN+rVV10": 1.34, "HSE06-D3(BJ)": 2.21}, "band_edges_from_the_vacuum_eV": {"r²SCAN+rVV10": {"highest_filled": -7.21, "lowest_empty": -5.87}, "HSE06-D3(BJ)": {"highest_filled": -7.82, "lowest_empty": -5.62}}, "dipole_e_Å": 0.88, "positions_Å": "Sn10 7.73 4.00 15.68; Sn13 6.36 -0.17 15.96; F78 6.49 0.22 14.10; F81 8.39 -0.69 15.78; F90 5.83 -2.06 15.27; F115 4.38 0.49 15.75; S149 5.98 -0.95 18.18; C150 7.35 -2.14 18.42; H151 7.33 -2.93 17.67; H152 8.31 -1.64 18.46; H153 7.13 -2.60 19.39; S154 6.82 2.12 16.96; C155 8.23 1.78 18.07; H156 8.58 2.74 18.44; H157 7.83 1.17 18.88; H158 9.03 1.25 17.56"}, {"state": "CH₃SH", "formula": "CH₄S", "bonded_neighbours_Å": {"H1": "S2 1.34"}, "bader_charges_e": {"H1": -0.06, "S2": 0.02}}, {"state": "HF", "formula": "HF", "bonded_neighbours_Å": {"H1": "F2 0.92"}, "bader_charges_e": {"H1": 0.72, "F2": -0.72}}, {"state": "the surface without its Sn atom and 4 F", "formula": "Sn₂₉F₁₁₆", "other_starts_relaxed_by_dft_lie_higher_by_eV": [0.0, 0.07, 0.16], "bonded_neighbours_Å": {"F82": "Sn4 1.90", "F78": "Sn21 1.90", "F77": "Sn10 1.86", "F79": "Sn20 1.90", "Sn21": "F113 1.88, F78 1.90, F114 1.92, F123 2.08, F112 2.10, F143 2.13", "Sn15": "F92 1.86, F93 1.88, F102 2.00, F124 2.01, F91 2.04", "Sn10": "F77 1.86, F70 1.88, F67 2.00, F68 2.01, F69 2.04", "Sn20": "F105 1.89, F79 1.90, F111 2.02, F75 2.03, F99 2.04, F110 2.04"}, "gap_eV": {"r²SCAN+rVV10": 3.42, "HSE06-D3(BJ)": 4.88}, "dipole_e_Å": 0.05, "positions_Å": "Sn10 7.72 16.62 15.20; Sn15 5.11 9.08 15.18; Sn20 5.14 15.41 11.73; Sn21 2.71 14.12 15.61; F77 7.22 15.30 16.40; F78 4.50 13.52 15.63; F79 5.30 15.49 13.62; F82 8.34 12.18 15.63"}, {"state": "SnF₂(SCH₃)₂", "formula": "SnC₂H₆S₂F₂", "bonded_neighbours_Å": {"Sn1": "F2 1.92, F3 1.92, S9 2.36, S4 2.36"}, "bader_charges_e": {"Sn1": 2.07, "F2": -0.72, "F3": -0.72, "S4": -0.41, "S9": -0.4}, "homo_lumo_gap_eV": {"r²SCAN+rVV10": 3.79, "HSE06-D3(BJ)": 4.66}, "positions_Å": "Sn1 9.03 7.82 9.52; F2 7.91 6.73 8.41; F3 8.13 9.50 9.22; S4 8.69 7.06 11.74; C5 6.89 6.74 11.60; H6 6.62 6.27 12.54; H7 6.34 7.67 11.48; H8 6.68 6.06 10.78; S9 11.19 8.05 8.61; C10 10.72 9.04 7.14; H11 11.66 9.31 6.66; H12 10.12 8.45 6.45; H13 10.19 9.94 7.44"}, {"state": "SnF₄", "formula": "SnF₄", "bonded_neighbours_Å": {"Sn1": "F5 1.88, F4 1.88, F2 1.88, F3 1.88"}, "bader_charges_e": {"Sn1": 2.72, "F5": -0.68}}]}, "run_times": ["r²SCAN+rVV10 relaxation in our DFT code, with the learned potential PET-MAD choosing the steps, 15 runs (145 to 158 atoms): 52 to 241 s each on 16 vCPUs (AMD EPYC).", "r²SCAN+rVV10 single point in our DFT code, with a search for lower electronic states, 15 runs (145 to 158 atoms): 74 to 219 s each on 16 vCPUs (AMD EPYC, AMD EPYC 9755, Intel Xeon).", "search for low forms with the learned potential PET-MAD and D3(BJ), 7 runs (145 to 158 atoms): 1,946 to 8,498 s each on 16 vCPUs (AMD EPYC, Intel Xeon).", "search for low forms with the learned potential PET-MAD and D3(BJ) (150 atoms): 3,029 s on 32 vCPUs (AMD EPYC).", "rev-vdW-DF2 single point in our DFT code, with a search for lower electronic states, 5 runs (145 to 158 atoms): 54 to 165 s each on 16 vCPUs (AMD EPYC, AMD EPYC 9755).", "RPBE single point in our DFT code, with a search for lower electronic states, 5 runs (145 to 158 atoms): 41 to 106 s each on 16 vCPUs (AMD EPYC, AMD EPYC 9755).", "HSE06-D3(BJ) single point in our DFT code, with a search for lower electronic states, 3 runs (145 to 158 atoms): 19 to 26 s each on one H200.", "ωB97M-V single point in our DFT code, with a search for lower electronic states, 3 runs (145 to 158 atoms): 34 to 45 s each on one H200.", "HSE06-D3(BJ) single point in our DFT code, with a search for lower electronic states (154 atoms): 30 s on one H100.", "ωB97M-V single point in our DFT code, with a search for lower electronic states (154 atoms): 49 s on one H100.", "search for a molecule's low forms with the learned potential OrbMol-v2, 4 runs (2 to 13 atoms): 11 to 21 s each on 8 vCPUs (AMD EPYC, Intel Xeon).", "r²SCAN+rVV10 relaxation of a molecule in our DFT code, with the learned potential OrbMol-v2 choosing the steps, 4 runs (2 to 13 atoms): 12 to 48 s each on 16 vCPUs (AMD EPYC, Intel Xeon).", "r²SCAN+rVV10 single point of a molecule in our DFT code, with a search for lower electronic states, 4 runs (2 to 13 atoms): 32 to 51 s each on 8 vCPUs (AMD EPYC).", "rev-vdW-DF2 single point of a molecule in our DFT code, with a search for lower electronic states, 4 runs (2 to 13 atoms): 18 to 51 s each on 8 vCPUs (AMD EPYC, AMD EPYC 9755).", "RPBE single point of a molecule in our DFT code, with a search for lower electronic states, 4 runs (2 to 13 atoms): 9 to 29 s each on 8 vCPUs (AMD EPYC, AMD EPYC 9755).", "HSE06-D3(BJ) single point of a molecule in our DFT code, with a search for lower electronic states, 2 runs (2 to 6 atoms): 19 to 25 s each on 8 vCPUs (AMD EPYC).", "ωB97M-V single point of a molecule in our DFT code, with a search for lower electronic states, 2 runs (2 to 6 atoms): 66 to 85 s each on 8 vCPUs (AMD EPYC).", "HSE06-D3(BJ) single point of a molecule in our DFT code, with a search for lower electronic states (13 atoms): 11 s on one H100.", "ωB97M-V single point of a molecule in our DFT code, with a search for lower electronic states (13 atoms): 42 s on one H100.", "HSE06-D3(BJ) single point of a molecule in our DFT code, with a search for lower electronic states (5 atoms): 10 s on one H200.", "ωB97M-V single point of a molecule in our DFT code, with a search for lower electronic states (5 atoms): 13 s on one H200.", "HSE06-D3(BJ) single point in our DFT code, with a search for lower electronic states (145 atoms): 587 s on 16 vCPUs (Intel Xeon 6975P-C).", "ωB97M-V single point in our DFT code, with a search for lower electronic states (145 atoms): 1,337 s on 16 vCPUs (AMD EPYC).", "r²SCAN+rVV10 single point of the bulk crystal in our DFT code, with a search for lower electronic states (5 atoms): 7 s on 16 vCPUs (AMD EPYC).", "rev-vdW-DF2 single point of the bulk crystal in our DFT code, with a search for lower electronic states (5 atoms): 5 s on 16 vCPUs (AMD EPYC).", "RPBE single point of the bulk crystal in our DFT code, with a search for lower electronic states (5 atoms): 6 s on 16 vCPUs (AMD EPYC).", "HSE06-D3(BJ) single point of the bulk crystal in our DFT code, with a search for lower electronic states (5 atoms): 16 s on one H200.", "ωB97M-V single point of the bulk crystal in our DFT code, with a search for lower electronic states (5 atoms): 18 s on one H100."]}